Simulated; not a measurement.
{"formula": "MgCo6AsP3", "space_group": "Amm2", "property": "magnetocrystalline anisotropy and orbital moments", "method": {"name": "r²SCAN with spin–orbit coupling, in the projected form, by second variation, summed by tetrahedra, without the spins' canting", "program": "dft", "known_error": "On 20 ferromagnetic metals in our tests, given their measured structures and orders, it had the measured easy direction for 16 and the anisotropy constant within a factor of two for 10, but another order can reverse its sign. r²SCAN has no unique form for spins that can tilt. On 60 random magnets with small cells, in the DFT code but with smearing, older PAW data and coarser k-meshes, the spin–orbit part in its multicollinear form, which we trust less, differed from the projected form's by a median of 21%, and had the other sign for 6."}, "notes": ["The anisotropy is for 0 K, and includes the dipolar energy. We haven't tested the orbital moments against measurements.", "An element's sites are numbered as they come in the structure.", "The remaining notes are on the crystal's structure and ground state.", "r²SCAN puts the magnetic metals Cr, Fe and Co too low in energy beside many of their compounds, so one that has been made can seem unstable, most of all where that element is among its competing phases.", "r²SCAN can give a metal moments that are too large, or that the real one lacks, and can choose the wrong order."], "caution": "Some of these results are doubtful; see the notes after them.", "values": {"anisotropy_constant_MJ_per_m3": 0.049, "anisotropy_energy_meV_per_magnetic_atom": 0.0065, "easy_axis": "b", "hard_axis": "a", "direction_is_clear_of_the_k_point_error": false, "spin_magnetisation_T": 0.22, "orbital_moments_μB": {"spins along b": {"Co1": -0.003, "Co2": 0.01, "Co3": 0.013, "Co4": 0.006}, "spins along c": {"Co1": 0.02, "Co2": 0.006, "Co3": 0.005, "Co4": 0.007}}}, "structure": {"cell": {"a": 3.382, "b": 6.624, "c": 11.328}, "sites": [["Mg", "2a", 0, 0, 0], ["Co", "2a", 0, 0, 0.4733], ["Co", "2b", 0.5, 0, 0.8106], ["Co", "4d", 0, 0.2067, 0.2816], ["Co", "4e", 0.5, 0.1917, 0.6071], ["As", "2b", 0.5, 0, 0.1919], ["P", "2a", 0, 0, 0.6758], ["P", "4e", 0.5, 0.2222, 0.4166]], "relaxed_in": "r²SCAN", "starting_structure": "a calculated one from the Open Quantum Materials Database"}, "ground_state": {"method": "r²SCAN", "program": "dft", "energy_above_hull_meV_per_atom": 49, "magnetic_order": "ferromagnetic", "kind_of_order_is_decided_in_this_method": false}, "notes_on_the_results": {"notes": ["Spin–orbit coupling is added to the collinear state by second variation. In r²SCAN the spin moments within atomic spheres are Co1 0.56, Co2 0.40, Co3 0.54, Co4 0.35 μB.", "The easiest direction comes out as b. Spins along c cost 0.0065 meV per magnetic atom more, and along a, the hardest, 0.0140. The barrier between the first two is K = 0.049 MJ/m³, to within about 0.031 from the k-points and how they are summed. K is too near its error, so which direction is easier isn't settled.", "In meV per magnetic atom, the energy along c less that along b is made of +0.0029 from spin–orbit coupling in second variation with smearing, +0.0036 from removing the smearing and +0.0000 from the dipolar fields between the atoms (without a sample's shape). Half the change in each element's spin–orbit energy is Mg +0.0001, Co −0.0018, As +0.0050, P −0.0003. That splits what two elements cause together equally between them, and would add up to the first part if second order were exact. The shares leave out what removing the smearing adds, so they are at best a rough guide to which element causes the anisotropy.", "Orbital moments are means over a site's atoms, projected on orthogonalised (Löwdin) atomic orbitals, in second variation, and positive where parallel to the atom's spin.", "The anisotropy field 2|K|/M would be 0.56 T and the hardness 1.13, but no field, magnetic hardness or energy product is given as a value, since K's sign isn't settled.", "The dipolar part is summed over the spin density of the run without spin–orbit coupling. It leaves out each atom's field on itself, taking an atom to be all the points that lie nearest to it.", "In its projected form, r²SCAN sees the spin density only along the direction that is being tested, so a tilt of the spins away from that direction has no exchange field. Symmetry lets the spins cant when they lie along some of these directions. The projected form leaves out the energy of that canting, which can exceed the whole anisotropy, and reverse its sign.", "The finest k-mesh has 2,592 points. The directions' energies are summed on it by tetrahedra, which have no smearing but converge more slowly with the k-mesh. The density, the spin and orbital moments and the elements' shares have a Gaussian smearing of 0.1 eV. The PAW data and the cutoff, of 561 eV, are the defaults of the DFT code.", "The remaining notes are on the crystal's structure and ground state.", "The magnetic order is undecided, since the lowest states are too close to rank with confidence."]}, "run_times": {"this_property": ["r²SCAN single point (11 atoms, 324 k-points, spin-polarised): 1.8 min on 4 vCPUs (Intel Xeon).", "NumPy and SciPy, dipolar sum over the spin density: 10 s on 4 vCPUs (Intel Xeon).", "r²SCAN single point with force-theorem magnetic anisotropy, continued from the converged state (11 atoms, 324 k-points, 2,592-point k-mesh for the non-self-consistent bands, spin-polarised): 14 min on 4 vCPUs (Intel Xeon).", "Together these used 64 vCPU-minutes."]}}